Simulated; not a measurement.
{"formula": "TaMoCo4", "space_group": "P-3m1", "property": "magnetic ground state among collinear orders", "method": {"name": "r²SCAN", "program": "dft", "known_error": "On metals of V to Ni other than oxides and halides in our tests, it told rightly whether a magnet has a net moment or is an antiferromagnet in 82 of 96, made strong magnets' net moments 14% too large on average, and gave moments to 13 of 22 that have no magnetic order. Its competing phases and elements may have used any of our builds. Put on one zero, their energies agreed within 0.13 meV per atom in nine of ten, but about one magnetic run in fifty ended in another state."}, "notes": ["The moments are spins alone, and a site's is that within a sphere whose radius is about 0.4 of its atom's shortest bond.", "A label such as Co1 counts that element's sites, in the structure's order.", "The values with spin–orbit coupling rest on a further run, with no atom moved and the spins started along c. All the others leave it out.", "Moments that are too large can reverse the polarisation's sign, as they do in iron.", "r²SCAN puts the magnetic metals Cr, Fe and Co too low in energy beside many of their compounds, so one that has been made can seem unstable, most of all where that element is among its competing phases.", "In our tests r²SCAN made most magnetic metals' net moments too large, a few by over half. A weak moment can be several times too large, and even a large one may not be real."], "caution": "Some of these results are doubtful; see the notes after them.", "values": {"magnetic_order": "ferromagnetic", "kind_of_order_is_decided_in_this_method": true, "net_moment_μB_per_formula_unit": 7.18, "magnetisation_T": 1.11, "site_moments_μB": {"Ta": 0.13, "Mo": 0.33, "Co1": 1.72, "Co2": 1.87, "Co3": 1.76}, "spin_polarisation_at_fermi_level_percent": -16, "with_spin_orbit": {"sizes_of_spin_moments_μB": {"Mo": 0.33, "Co": {"from": 1.72, "to": 1.87}}, "net_spin_moment_μB_per_formula_unit": 7.17}, "without_it_on_the_same_k_points": {"sizes_of_spin_moments_μB": {"Mo": 0.33, "Co": {"from": 1.72, "to": 1.87}}, "net_spin_moment_μB_per_formula_unit": 7.19}, "list_of_orders": [{"order": "parallel spins", "energy_meV_per_magnetic_atom": 0}, {"order": "spins opposed in 2/3 of the Co3–Co3 pairs at 2.33 Å and none of the Co2–Co3 pairs at 2.38 Å", "energy_meV_per_magnetic_atom": 75}, {"order": "spins opposed in none of the Co3–Co3 pairs at 2.33 Å and all of the Co2–Co3 pairs at 2.38 Å", "energy_meV_per_magnetic_atom": 82}]}, "structure": {"cell": {"a": 4.741, "c": 7.757}, "sites": [["Ta", "2d", "1/3", "2/3", 0.0698], ["Mo", "2d", "1/3", "2/3", 0.4505], ["Co", "1a", 0, 0, 0], ["Co", "1b", 0, 0, 0.5], ["Co", "6i", 0.1698, 0.8302, 0.7489]], "relaxed_in": "r²SCAN", "starting_structure": "a calculated one from the Alexandria database"}, "ground_state": {"method": "r²SCAN", "program": "dft", "energy_above_hull_meV_per_atom": 61}, "notes_on_the_results": {"notes": ["By their coarse meshes of k-points, the list's energies can be several meV off.", "The polarisation is averaged over about 0.1 eV, and is negative since it favours the minority spin.", "This is the lowest state found from 12 collinear starts. The list's distances and energies, per Co, are from rougher runs with fewer k-points, on the structure relaxed from parallel spins. With the two compared states relaxed and with the full k-points, the best other state lies 52 meV per Co higher. The list leaves out further states, from +89 up.", "The best other state, which lay at +75 meV per Co in the rougher runs, has relaxed into a structure that differs from the ground state's by a strain of up to 3.1% and shifts of up to 0.05 Å. A start with parallel spins that is relaxed from there reaches no clearly lower form."]}}